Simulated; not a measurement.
{"material": "amorphous SiO₂/largely crystalline HfO₂ with an oxide layer of 50% Ce and 50% Po", "family": "dipole layers between amorphous silica and largely crystalline hafnia", "design": {"dopant": "Ce", "codopant": "Po", "share": 50}, "added_cations_1e14_per_cm2": {"Ce": 3.63, "Po": 3.63}, "method": "Learned potentials made this structure. NEP89 quenched the two films, and PET-MAD relaxed them, and then, with every mass set to 25 u, melted the middle of the stack at 5000 K, held it at 3200 K for 4.5 ps, cooled it to 1400 K in 9 ps and then to 100 K, and relaxed it. r²SCAN at 500 eV (PAW, Γ point, dipole correction) then relaxed it for up to 12 steps, towards 0.12 eV/Å. Atoms tagged 0 stayed where the potentials put them, and those tagged 2 moved as one body. The undoped stacks' and crystalline oxides' values were calculated beforehand in the DFT code, with the same PAW files. A threshold shift is the vacuum step of a blank, which is the same stack with a layer of HfO₂, less this stack's.", "check_against_measurements": "This method missed its check: for six elements, differences between mean shifts were 0.32 V off, where 0.25 was allowed and predicting no change gives 0.44. That supports a large change's direction, and not its size. The other quantities are unchecked. No measured shift was compared for Ce. No measured shift was compared for Po.", "limits": "There is no silicon channel, gate metal or fixed charge, and the layer was put at the interface by hand. The potentials have no explicit long-range electrostatics. PET-MAD's energies favour large dipoles more than r²SCAN's do, so it probably exaggerates differences between layers. The slab's free faces can set its gap. The melt's height is fixed by an assumed volume for each oxide, which the added thickness mostly repeats.", "note": "This is one small glass. Its step scatters from glass to glass by 0.6 to 1.2 V, depending on the layer, so only the mean of many is a prediction. A state's shares are as the DFT code divides it among the atoms, and another division would give other shares.", "zero_of_the_shifts": "The blank only adds HfO₂ to HfO₂, which should shift nothing, yet its vacuum step lies 0.26 ± 0.05 V from that of the stack with no layer, for an unknown cause. So the zero of these shifts is unsure by about that much, and those from the blank were mostly more negative than the measured ones.", "threshold_shift_of_all_cells_V": {"mean": -0.741, "standard_error": 0.06, "cells": 122, "mean_from_the_stack_with_no_layer": -0.474}, "r2SCAN": {"vacuum_step_hafnia_less_silica_eV": -0.911, "slab_gap_eV": 1.34, "highest_filled_state_shares": {"Si": 0.02, "O": 0.8, "Hf": 0.0, "Ce": 0.13, "Po": 0.04}, "lowest_empty_state_shares": {"Si": 0.0, "O": 0.03, "Hf": 0.0, "Ce": 0.97, "Po": 0.0}, "threshold_shift_V": -1.231, "largest_force_left_eV_per_angstrom": 0.364, "dopants": {"Ce": {"effective_coordination_number": 4.49, "oxygen_bond_angstrom": 2.153, "share_of_its_oxygens_on_Si": 0.28, "share_of_its_oxygens_on_Hf": 0.44}, "Po": {"effective_coordination_number": 4.29, "oxygen_bond_angstrom": 2.127, "share_of_its_oxygens_on_Si": 0.44, "share_of_its_oxygens_on_Hf": 0.25}}, "Si_O_Si_bridges": 38, "oxygens_on_one_Si": 21, "O_O_bonds": 0}, "structure_from_the_learned_potentials": {"cell_angstrom": [10.5, 10.5, 30.0], "elements": "Si Si O O O Si O Si Si O O Si O O Si O O O O O O Si O O Si Si Si Si O O O Si O O O O Si O Si O O O O O Si O O O Si O O Si O Si O O Si O O O Si O Si O O O O O Si O Si O Hf O Hf O O O O O O O O O Hf Hf Hf Hf O O O O O O O Hf Hf Hf O O O O O Hf Hf O O O O Hf O Hf O O O Hf O Hf Hf O Hf O O Hf O O O O Hf Hf Hf O Hf O O O O O Hf O Hf O O O Ce O Ce O O Po Po O O O O O Po Ce O O O O Ce O Po O O O", "tags": "110100111011100001001011010000100110001000000011011111000101111100111011111111111121212121222112112221222221222212122122121212212121112121111222111111111111111111111111", "positions_angstrom": [[7.967, 6.512, 12.467], [5.731, 7.552, 9.687], [6.332, 1.3, 5.396], [1.286, 3.7, 11.532], [5.314, 8.679, 8.604], [4.929, 1.329, 6.25], [2.75, 0.339, 12.367], [8.754, 4.462, 10.535], [0.973, 0.381, 15.362], [9.841, 3.925, 7.123], [7.04, 2.808, 12.711], [9.565, 3.884, 19.816], [2.126, 4.789, 17.292], [1.359, 10.039, 5.643], [8.41, 9.022, 7.59], [3.289, 8.158, 5.823], [5.456, 6.79, 6.619], [4.282, 5.316, 15.14], [3.045, 9.826, 7.836], [9.927, 9.384, 7.161], [10.167, 0.131, 16.307], [8.284, 3.799, 7.585], [1.956, 1.444, 16.044], [1.696, 9.514, 14.958], [10.483, 0.13, 6.288], [1.168, 0.234, 12.464], [7.74, 1.018, 6.17], [6.879, 6.454, 7.314], [4.402, 2.863, 6.33], [0.426, 1.409, 7.158], [0.517, 1.133, 11.247], [3.821, 6.833, 6.602], [3.861, 0.31, 5.56], [7.175, 8.27, 18.814], [8.914, 5.942, 13.67], [8.003, 7.577, 6.985], [0.567, 2.962, 7.549], [3.082, 6.84, 8.08], [0.384, 2.65, 10.736], [7.867, 2.301, 7.157], [8.279, 9.181, 9.182], [9.19, 0.723, 5.417], [6.716, 6.516, 8.933], [3.444, 5.372, 5.976], [4.472, 10.071, 8.609], [1.948, 3.514, 6.975], [0.163, 5.125, 19.002], [4.273, 10.371, 10.221], [2.856, 9.693, 6.205], [0.6, 9.239, 12.316], [5.174, 2.385, 14.558], [3.45, 5.819, 9.268], [6.43, 8.375, 10.859], [7.812, 7.261, 17.667], [8.104, 3.951, 9.177], [0.556, 2.949, 9.167], [3.469, 4.04, 6.925], [4.524, 5.464, 18.527], [7.447, 10.14, 6.952], [0.808, 6.153, 12.458], [5.432, 2.81, 12.992], [8.124, 10.378, 11.598], [0.985, 5.277, 11.181], [2.181, 5.643, 10.179], [3.98, 4.497, 8.43], [5.157, 0.792, 7.783], [4.538, 6.587, 10.226], [4.849, 1.746, 11.924], [4.282, 0.248, 11.84], [7.414, 4.981, 6.889], [7.958, 8.991, 10.81], [8.665, 7.775, 11.696], [7.6, 6.706, 20.486], [5.552, 10.124, 16.354], [7.588, 1.518, 20.331], [2.373, 2.606, 20.877], [9.425, 7.792, 20.86], [9.554, 5.332, 16.252], [7.704, 5.295, 11.414], [0.415, 2.836, 19.205], [6.248, 1.696, 18.532], [0.934, 10.373, 18.809], [2.399, 9.546, 24.595], [1.846, 7.063, 16.062], [2.396, 2.862, 23.07], [2.218, 3.946, 19.169], [5.896, 8.111, 23.075], [9.606, 9.839, 18.016], [4.147, 6.708, 22.589], [5.868, 2.68, 20.891], [9.398, 9.543, 24.6], [7.646, 9.23, 22.783], [2.396, 1.486, 24.542], [8.121, 3.327, 19.179], [4.165, 8.031, 18.796], [4.149, 0.197, 24.167], [2.506, 9.212, 19.389], [0.515, 6.219, 17.244], [2.397, 6.737, 24.545], [0.647, 9.23, 22.78], [0.65, 6.709, 22.588], [7.841, 5.918, 18.566], [0.647, 3.98, 22.777], [5.897, 2.863, 23.07], [7.648, 0.196, 24.168], [2.395, 4.295, 24.596], [7.645, 6.71, 22.589], [6.379, 3.806, 16.931], [4.146, 1.459, 22.586], [7.647, 5.446, 24.168], [0.649, 1.458, 22.584], [9.397, 2.862, 23.069], [9.27, 5.193, 20.833], [5.898, 4.291, 24.599], [5.879, 7.78, 21.005], [4.147, 5.446, 24.171], [7.648, 1.458, 22.585], [5.913, 9.928, 18.486], [0.648, 5.446, 24.168], [9.398, 6.733, 24.543], [4.164, 1.413, 20.389], [4.147, 3.98, 22.782], [2.415, 7.901, 20.954], [9.397, 8.112, 23.074], [2.435, 0.133, 20.824], [4.15, 9.233, 22.778], [9.397, 1.482, 24.538], [2.457, 5.433, 20.424], [2.398, 8.113, 23.073], [0.638, 1.198, 20.45], [0.648, 0.197, 24.166], [8.414, 2.966, 15.077], [4.339, 6.572, 20.36], [9.457, 2.628, 21.031], [5.896, 9.54, 24.604], [9.359, 7.845, 17.436], [9.398, 4.293, 24.597], [9.243, 0.34, 19.914], [5.941, 3.889, 18.916], [6.963, 7.137, 16.317], [0.559, 6.59, 20.498], [5.898, 1.48, 24.537], [7.648, 3.98, 22.78], [5.894, 6.732, 24.545], [6.9, 1.766, 16.275], [3.995, 2.961, 18.952], [3.883, 6.688, 16.79], [3.977, 0.085, 18.828], [6.109, 0.081, 20.407], [7.867, 4.993, 15.247], [6.148, 9.123, 14.599], [7.523, 0.496, 14.541], [6.033, 5.32, 20.472], [10.094, 5.33, 10.296], [9.323, 3.043, 11.203], [6.574, 6.856, 13.267], [0.96, 7.81, 13.815], [3.156, 3.186, 15.567], [4.614, 7.813, 14.975], [2.792, 7.664, 13.162], [7.79, 0.022, 17.652], [5.104, 9.79, 12.882], [8.584, 1.488, 13.022], [1.148, 7.571, 18.762], [4.437, 6.249, 13.284], [4.848, 4.264, 12.627], [2.174, 3.668, 14.148], [0.458, 0.936, 13.816]]}, "structure_after_r2SCAN": {"cell_angstrom": [10.5, 10.5, 30.0], "elements": "Si Si O O O Si O Si Si O O Si O O Si O O O O O O Si O O Si Si Si Si O O O Si O O O O Si O Si O O O O O Si O O O Si O O Si O Si O O Si O O O Si O Si O O O O O Si O Si O Hf O Hf O O O O O O O O O Hf Hf Hf Hf O O O O O O O Hf Hf Hf O O O O O Hf Hf O O O O Hf O Hf O O O Hf O Hf Hf O Hf O O Hf O O O O Hf Hf Hf O Hf O O O O O Hf O Hf O O O Ce O Ce O O Po Po O O O O O Po Ce O O O O Ce O Po O O O", "tags": "110100111011100001001011010000100110001000000011011111000101111100111011111111111121212121222112112221222221222212122122121212212121112121111222111111111111111111111111", "positions_angstrom": [[8.036, 6.554, 12.393], [5.738, 7.556, 9.684], [6.332, 1.3, 5.396], [1.324, 3.634, 11.525], [5.314, 8.679, 8.604], [4.929, 1.329, 6.25], [2.772, 0.481, 12.356], [8.764, 4.483, 10.522], [0.919, 0.331, 15.343], [9.841, 3.925, 7.123], [7.083, 2.964, 12.705], [9.798, 3.938, 19.495], [2.393, 4.838, 17.077], [1.359, 10.039, 5.643], [8.41, 9.022, 7.59], [3.289, 8.158, 5.823], [5.456, 6.79, 6.619], [4.459, 5.312, 15.024], [3.045, 9.826, 7.836], [9.927, 9.384, 7.161], [10.082, 0.024, 16.26], [8.284, 3.799, 7.585], [1.84, 1.467, 15.986], [1.7, 9.481, 14.972], [10.483, 0.13, 6.288], [1.194, 0.236, 12.395], [7.74, 1.018, 6.17], [6.879, 6.454, 7.314], [4.402, 2.863, 6.33], [0.426, 1.409, 7.158], [0.469, 1.123, 11.215], [3.821, 6.833, 6.602], [3.861, 0.31, 5.56], [7.639, 8.358, 18.458], [9.022, 5.971, 13.526], [8.003, 7.577, 6.985], [0.567, 2.962, 7.549], [3.082, 6.84, 8.08], [0.382, 2.64, 10.717], [7.867, 2.301, 7.157], [8.279, 9.181, 9.182], [9.19, 0.723, 5.417], [6.716, 6.516, 8.933], [3.444, 5.372, 5.976], [4.472, 10.071, 8.609], [1.948, 3.514, 6.975], [0.425, 5.163, 18.75], [4.248, 10.374, 10.208], [2.856, 9.693, 6.205], [0.746, 9.233, 12.144], [5.214, 2.398, 14.482], [3.461, 5.817, 9.26], [6.442, 8.379, 10.855], [8.091, 7.226, 17.331], [8.104, 3.951, 9.177], [0.556, 2.949, 9.167], [3.469, 4.04, 6.925], [4.805, 5.621, 18.264], [7.447, 10.14, 6.952], [1.004, 6.052, 12.5], [5.472, 2.845, 12.922], [8.107, 10.399, 11.573], [1.045, 5.217, 11.196], [2.191, 5.587, 10.145], [3.98, 4.497, 8.43], [5.157, 0.792, 7.783], [4.542, 6.591, 10.229], [4.968, 1.738, 11.851], [4.298, 0.28, 11.811], [7.414, 4.981, 6.889], [7.966, 9.016, 10.786], [8.725, 7.822, 11.631], [7.888, 6.754, 20.191], [5.92, 10.052, 16.312], [7.829, 1.544, 19.899], [2.61, 2.701, 20.59], [9.727, 7.899, 20.432], [9.638, 5.232, 16.117], [7.696, 5.348, 11.344], [0.652, 2.863, 18.874], [6.286, 1.934, 18.261], [1.058, 10.314, 18.579], [2.668, 9.657, 24.265], [1.918, 6.874, 15.604], [2.666, 2.973, 22.739], [2.429, 4.01, 18.967], [6.165, 8.222, 22.745], [9.664, 9.751, 18.061], [4.416, 6.818, 22.259], [6.165, 2.793, 20.57], [9.667, 9.653, 24.27], [7.915, 9.34, 22.452], [2.665, 1.597, 24.212], [8.38, 3.376, 18.81], [4.49, 8.185, 18.51], [4.418, 0.307, 23.837], [2.737, 9.337, 19.074], [0.673, 6.169, 16.936], [2.666, 6.847, 24.214], [0.916, 9.34, 22.449], [0.919, 6.819, 22.258], [7.868, 5.916, 18.259], [0.916, 4.09, 22.446], [6.166, 2.974, 22.739], [7.917, 0.306, 23.838], [2.664, 4.405, 24.266], [7.914, 6.82, 22.259], [6.629, 3.925, 16.648], [4.415, 1.569, 22.255], [7.916, 5.557, 23.838], [0.918, 1.568, 22.254], [9.666, 2.972, 22.739], [9.457, 5.279, 20.485], [6.167, 4.401, 24.268], [6.175, 7.936, 20.613], [4.416, 5.557, 23.84], [7.917, 1.568, 22.255], [6.024, 9.787, 18.374], [0.917, 5.556, 23.837], [9.667, 6.844, 24.212], [4.454, 1.562, 20.051], [4.416, 4.091, 22.451], [2.651, 8.014, 20.617], [9.666, 8.222, 22.743], [2.683, 0.237, 20.493], [4.419, 9.343, 22.448], [9.666, 1.592, 24.208], [2.722, 5.535, 20.166], [2.667, 8.223, 22.742], [0.876, 1.259, 20.178], [0.917, 0.307, 23.835], [8.6, 2.892, 14.93], [4.619, 6.672, 20.094], [9.702, 2.731, 20.7], [6.166, 9.651, 24.273], [9.67, 7.731, 17.217], [9.667, 4.403, 24.266], [9.537, 0.321, 19.925], [6.218, 4.059, 18.645], [7.292, 7.208, 15.959], [0.876, 6.691, 20.167], [6.167, 1.591, 24.206], [7.917, 4.091, 22.449], [6.163, 6.842, 24.214], [7.022, 1.766, 16.196], [4.215, 3.154, 18.688], [3.912, 6.704, 16.602], [4.184, 0.2, 18.504], [6.248, 0.217, 20.142], [7.987, 4.893, 15.063], [6.268, 9.084, 14.442], [7.521, 0.489, 14.392], [6.264, 5.43, 20.273], [10.127, 5.333, 10.356], [9.331, 3.062, 11.189], [6.634, 6.918, 13.169], [1.077, 7.809, 13.657], [3.125, 3.172, 15.375], [4.692, 7.892, 14.955], [2.928, 7.692, 13.001], [7.964, 0.328, 17.986], [5.1, 9.807, 12.846], [8.621, 1.537, 12.956], [1.572, 7.522, 18.351], [4.49, 6.214, 13.17], [4.74, 4.233, 12.515], [2.064, 3.92, 14.141], [0.422, 0.841, 13.763]]}, "run_times": ["melt and quench of 2 cells with the learned potential PET-MAD, 64 runs (168 atoms): 2,161 to 6,933 s each on 4 vCPUs (AMD EPYC, Intel Xeon).", "r²SCAN relaxation, 127 runs (168 atoms): 713 to 6,654 s each on 16 vCPUs (AMD EPYC, Intel Xeon).", "HSE06 single point, 4 runs (168 atoms): 959 to 1,657 s each on 16 vCPUs (AMD EPYC, Intel Xeon).", "r²SCAN relaxation, with no result as it passed its time limit: 21,604 s on 16 vCPUs (Intel Xeon)."]}